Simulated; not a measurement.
{"formula": "CrNi3Pt12", "space_group": "P4/mmm", "property": "magnetic ground state among collinear orders", "method": {"name": "r²SCAN", "program": "dft", "known_error": "On metals of V to Ni other than oxides and halides in our tests, it told rightly whether a magnet has a net moment or is an antiferromagnet in 82 of 96, made strong magnets' net moments 14% too large on average, and gave moments to 13 of 22 that have no magnetic order. Its competing phases and elements may have used any of our builds. Put on one zero, their energies agreed within 0.13 meV per atom in nine of ten, but about one magnetic run in fifty ended in another state."}, "notes": ["The moments are spins alone, and a site's is that within a sphere whose radius is about 0.4 of its atom's shortest bond.", "A label such as Ni1 counts that element's sites, in the structure's order.", "The values with spin–orbit coupling rest on a further run, with no atom moved and the spins started along c. All the others leave it out.", "r²SCAN puts the magnetic metals Cr, Fe and Co too low in energy beside many of their compounds, so one that has been made can seem unstable, most of all where that element is among its competing phases.", "Plain r²SCAN's moments in the antiferromagnetic metals that we tested were about right where the measured ones are large, but 1 to 2 μB too high where those are about 2 μB or less. Plain r²SCAN also gives moments, small or large, to many metals that have no magnetic order."], "caution": "Some of these results are doubtful; see the notes after them.", "structure": {"cell": {"a": 3.865, "c": 15.441}, "sites": [["Cr", "1a", 0, 0, 0], ["Ni", "1b", 0, 0, 0.5], ["Ni", "2g", 0, 0, 0.252], ["Pt", "1c", 0.5, 0.5, 0], ["Pt", "1d", 0.5, 0.5, 0.5], ["Pt", "2h", 0.5, 0.5, 0.2515], ["Pt", "4i", 0, 0.5, 0.1269], ["Pt", "4i", 0, 0.5, 0.3758]], "relaxed_in": "r²SCAN", "starting_structure": "a calculated one from the Alexandria database"}, "values": {"magnetic_order": "antiferromagnetic", "kind_of_order_is_decided_in_this_method": true, "net_moment_μB_per_formula_unit": 0.0, "site_moments_μB": {"Cr": [3.14, -3.14], "Ni1": [1.07, -1.07], "Ni2": [1.06, -1.06]}, "with_spin_orbit": {"sizes_of_spin_moments_μB": {"Cr": 3.12, "Ni": 1.03}}, "without_it_on_the_same_k_points": {"sizes_of_spin_moments_μB": {"Cr": 3.13, "Ni": 1.07}}, "list_of_orders": [{"order": "the ground state's order (spins opposed in all of the Cr–Cr pairs at 3.86 Å, all of the Ni1–Ni1 pairs at 3.86 Å and all of the Cr–Ni1 pairs at 7.73 Å)", "energy_meV_per_magnetic_atom": -32}, {"order": "spins opposed in all of the Cr–Cr pairs at 3.86 Å, all of the Ni1–Ni1 pairs at 3.86 Å and half of the Cr–Ni1 pairs at 7.73 Å", "energy_meV_per_magnetic_atom": -17.8}, {"order": "spins opposed in all of the Cr–Cr pairs at 3.86 Å, none of the Ni1–Ni1 pairs at 3.86 Å and half of the Cr–Ni1 pairs at 7.73 Å", "energy_meV_per_magnetic_atom": -16.6}, {"order": "parallel spins", "energy_meV_per_magnetic_atom": 0}]}, "ground_state": {"method": "r²SCAN", "program": "dft", "energy_above_hull_meV_per_atom": 9}, "notes_on_the_results": {"notes": ["By their coarse meshes of k-points, the list's energies can be several meV off.", "Spins are opposed in all of the Ni1–Ni2 pairs at 3.83 Å and in all of the Cr–Cr pairs at 3.86 Å.", "This is the lowest state found from 12 collinear starts. The list's distances and energies, per Cr or Ni atom, are from rougher runs with fewer k-points, on the structure relaxed from parallel spins. With the two compared states relaxed and with the full k-points, this state lies 37 meV per Cr or Ni atom below the state whose large Cr spins are parallel. The list leaves out further states, from −9.6 up."]}}